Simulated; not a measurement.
{"material": "amorphous SiO₂/largely crystalline HfO₂ with an oxide layer of 50% Na and 50% Ti", "family": "dipole layers between amorphous silica and largely crystalline hafnia", "design": {"dopant": "Ti", "codopant": "Na", "share": 50}, "added_cations_1e14_per_cm2": {"Na": 3.63, "Ti": 3.63}, "method": "Learned potentials made this structure. NEP89 quenched the two films, and PET-MAD relaxed them, and then, with every mass set to 25 u, melted the middle of the stack at 5000 K, held it at 3200 K for 4.5 ps, cooled it to 1400 K in 9 ps and then to 100 K, and relaxed it. r²SCAN at 500 eV (PAW, Γ point, dipole correction) then relaxed it for up to 12 steps, towards 0.12 eV/Å. Atoms tagged 0 stayed where the potentials put them, and those tagged 2 moved as one body. The undoped stacks' and crystalline oxides' values were calculated beforehand in the DFT code, with the same PAW files. A threshold shift is the vacuum step of a blank, which is the same stack with a layer of HfO₂, less this stack's.", "check_against_measurements": "This method missed its check: for six elements, differences between mean shifts were 0.32 V off, where 0.25 was allowed and predicting no change gives 0.44. That supports a large change's direction, and not its size. The other quantities are unchecked. No measured shift was compared for Na. Measured with Ti alone, in other stacks: about +0.25 V for 1 nm of its oxide (Maeng et al., Applied Physics Letters 96, 082905, 2010).", "limits": "There is no silicon channel, gate metal or fixed charge, and the layer was put at the interface by hand. The potentials have no explicit long-range electrostatics. PET-MAD's energies favour large dipoles more than r²SCAN's do, so it probably exaggerates differences between layers. The slab's free faces can set its gap. The melt's height is fixed by an assumed volume for each oxide, which the added thickness mostly repeats.", "note": "This is one small glass. Its step scatters from glass to glass by 0.6 to 1.2 V, depending on the layer, so only the mean of many is a prediction. A state's shares are as the DFT code divides it among the atoms, and another division would give other shares.", "zero_of_the_shifts": "The blank only adds HfO₂ to HfO₂, which should shift nothing, yet its vacuum step lies 0.26 ± 0.05 V from that of the stack with no layer, for an unknown cause. So the zero of these shifts is unsure by about that much, and those from the blank were mostly more negative than the measured ones.", "threshold_shift_of_all_cells_V": {"mean": -0.97, "standard_error": 0.075, "cells": 127, "mean_from_the_stack_with_no_layer": -0.704}, "r2SCAN": {"vacuum_step_hafnia_less_silica_eV": -1.331, "slab_gap_eV": 2.553, "highest_filled_state_shares": {"Si": 0.05, "O": 0.94, "Hf": 0.0, "Na": 0.01, "Ti": 0.0}, "lowest_empty_state_shares": {"Si": 0.0, "O": 0.2, "Hf": 0.06, "Na": 0.0, "Ti": 0.74}, "threshold_shift_V": -0.644, "largest_force_left_eV_per_angstrom": 0.117, "dopants": {"Na": {"effective_coordination_number": 5.14, "oxygen_bond_angstrom": 2.436, "share_of_its_oxygens_on_Si": 0.65, "share_of_its_oxygens_on_Hf": 0.45}, "Ti": {"effective_coordination_number": 4.53, "oxygen_bond_angstrom": 1.894, "share_of_its_oxygens_on_Si": 0.22, "share_of_its_oxygens_on_Hf": 0.72}}, "Si_O_Si_bridges": 42, "oxygens_on_one_Si": 12, "O_O_bonds": 0}, "structure_from_the_learned_potentials": {"cell_angstrom": [10.5, 10.5, 29.0], "elements": "Si Si O O O Si O Si Si O O Si O O Si O O O O O O Si O O Si Si Si Si O O O Si O O O O Si O Si O O O O O Si O O O Si O O Si O Si O O Si O O O Si O Si O O O O O Si O Si O O O O Hf O Hf O Hf O O Hf O Hf Hf O O Hf O O O Hf O Hf O Hf O O O Hf O Hf O Hf Hf O Hf O O O O O O O O O O O O Hf O O O O Hf Hf O O Hf O O O Hf Hf Hf O Hf O O Hf O O O O O O Na O Na Na Ti O O Ti Ti O Na O O Ti O", "tags": "011011000100011110110110101111011001110111111100100100111010000011000100212111112222122221121212211111221112212111212121221212121222212221112211111111111111111111", "positions_angstrom": [[5.265, 9.789, 6.548], [7.634, 5.731, 9.65], [8.63, 5.566, 15.287], [4.364, 3.748, 6.952], [8.751, 5.314, 10.748], [9.33, 6.134, 16.605], [2.082, 4.79, 7.603], [4.171, 7.804, 8.561], [0.012, 1.104, 7.274], [3.218, 9.57, 12.26], [4.382, 6.175, 8.28], [0.307, 8.926, 6.283], [2.952, 1.602, 7.757], [8.879, 10.047, 14.873], [8.668, 9.163, 11.401], [5.564, 1.935, 15.791], [6.634, 6.069, 13.416], [5.263, 8.869, 7.925], [7.678, 10.382, 11.011], [9.22, 8.359, 10.115], [6.665, 4.502, 9.073], [3.768, 8.083, 11.716], [1.829, 2.932, 9.492], [0.81, 10.486, 6.386], [10.17, 10.11, 13.838], [8.231, 9.89, 6.52], [1.806, 5.682, 12.527], [6.606, 7.097, 12.169], [0.994, 5.498, 13.844], [0.055, 1.165, 14.126], [0.596, 0.721, 8.772], [6.637, 0.951, 11.576], [5.838, 4.771, 15.958], [3.448, 6.298, 5.912], [4.139, 8.991, 5.621], [7.828, 8.155, 12.381], [3.649, 0.488, 11.513], [6.945, 2.413, 10.935], [2.056, 1.378, 9.09], [2.764, 7.023, 12.345], [0.978, 5.628, 11.125], [10.316, 7.424, 16.472], [6.61, 6.603, 10.616], [6.513, 1.032, 13.222], [10.254, 4.58, 10.719], [3.401, 1.904, 12.28], [1.498, 8.148, 5.492], [10.365, 4.466, 9.079], [6.255, 2.272, 14.322], [6.758, 9.815, 5.861], [2.825, 8.132, 7.702], [5.992, 3.331, 9.975], [8.307, 6.558, 8.372], [2.994, 7.885, 6.095], [3.916, 8.069, 10.121], [2.752, 0.468, 10.191], [4.139, 3.393, 12.338], [8.932, 0.849, 6.911], [9.819, 9.82, 12.279], [9.318, 9.075, 5.594], [3.603, 5.219, 7.172], [0.397, 2.699, 7.164], [4.455, 2.186, 7.559], [5.073, 0.924, 6.722], [2.99, 4.451, 12.686], [10.245, 3.394, 11.734], [5.297, 2.321, 8.958], [10.45, 8.149, 7.701], [1.056, 3.74, 8.273], [5.24, 7.972, 12.378], [9.045, 8.014, 8.531], [8.076, 9.159, 7.953], [2.23, 5.707, 23.448], [0.895, 2.373, 18.781], [9.226, 5.706, 23.445], [9.125, 1.501, 15.568], [7.556, 9.363, 17.945], [4.125, 5.637, 19.29], [2.014, 5.234, 16.802], [7.527, 0.487, 19.257], [9.219, 2.897, 23.504], [2.225, 0.456, 23.454], [0.477, 1.748, 23.082], [0.481, 0.494, 21.499], [9.342, 3.066, 18.257], [9.232, 9.586, 21.985], [9.231, 0.458, 23.456], [0.476, 3.221, 21.696], [3.978, 6.996, 23.081], [6.042, 7.683, 15.889], [5.917, 6.941, 19.177], [5.727, 8.146, 23.508], [7.526, 5.714, 19.341], [5.723, 0.456, 23.441], [2.003, 7.156, 16.879], [7.486, 0.489, 21.498], [2.229, 4.334, 21.977], [9.278, 4.46, 19.901], [2.208, 4.928, 19.762], [8.091, 1.588, 17.38], [5.784, 3.162, 17.519], [4.078, 4.146, 17.9], [9.223, 4.332, 21.979], [7.464, 5.743, 21.498], [0.366, 5.866, 19.473], [4.101, 0.44, 19.296], [10.409, 2.75, 16.485], [5.721, 4.336, 21.981], [2.23, 2.898, 23.505], [10.059, 5.096, 17.648], [2.228, 8.148, 23.507], [9.147, 7.04, 19.637], [2.185, 10.299, 19.755], [3.018, 7.586, 15.202], [7.482, 8.467, 21.696], [5.731, 9.749, 19.826], [5.723, 5.704, 23.459], [9.284, 9.725, 19.907], [3.966, 0.487, 21.493], [2.688, 2.374, 15.605], [5.728, 9.578, 21.978], [5.72, 2.896, 23.505], [4.556, 9.991, 17.505], [3.979, 8.463, 21.688], [8.02, 6.743, 17.426], [3.973, 1.747, 23.074], [2.069, 3.219, 17.274], [3.975, 3.211, 21.68], [5.86, 1.721, 18.994], [7.477, 6.996, 23.083], [0.481, 8.467, 21.686], [0.482, 5.744, 21.494], [7.47, 3.216, 21.686], [9.458, 8.531, 18.228], [0.481, 7.0, 23.076], [2.229, 9.584, 21.979], [3.982, 5.74, 21.497], [5.706, 8.363, 17.756], [4.172, 10.38, 14.599], [0.003, 10.266, 17.857], [7.473, 1.75, 23.077], [9.233, 8.146, 23.508], [1.0, 7.561, 18.673], [5.764, 4.542, 19.87], [5.19, 0.391, 11.104], [7.792, 2.696, 14.647], [3.736, 7.207, 17.993], [9.308, 4.546, 13.462], [3.418, 1.726, 17.9], [6.46, 9.425, 14.346], [3.507, 5.08, 14.959], [2.668, 9.206, 14.541], [2.263, 10.04, 16.125], [4.836, 3.887, 10.972], [3.612, 0.772, 16.114], [0.415, 0.603, 19.407], [5.252, 3.295, 13.527], [1.266, 2.764, 13.277], [0.914, 9.117, 14.066], [7.507, 4.093, 18.015], [6.78, 6.08, 15.306], [9.154, 1.678, 19.688]]}, "structure_after_r2SCAN": {"cell_angstrom": [10.5, 10.5, 29.0], "elements": "Si Si O O O Si O Si Si O O Si O O Si O O O O O O Si O O Si Si Si Si O O O Si O O O O Si O Si O O O O O Si O O O Si O O Si O Si O O Si O O O Si O Si O O O O O Si O Si O O O O Hf O Hf O Hf O O Hf O Hf Hf O O Hf O O O Hf O Hf O Hf O O O Hf O Hf O Hf Hf O Hf O O O O O O O O O O O O Hf O O O O Hf Hf O O Hf O O O Hf Hf Hf O Hf O O Hf O O O O O O Na O Na Na Ti O O Ti Ti O Na O O Ti O", "tags": "011011000100011110110110101111011001110111111100100100111010000011000100212111112222122221121212211111221112212111212121221212121222212221112211111111111111111111", "positions_angstrom": [[5.265, 9.789, 6.548], [7.645, 5.726, 9.642], [9.041, 5.688, 15.048], [4.364, 3.748, 6.952], [8.762, 5.311, 10.741], [9.855, 6.235, 16.307], [2.082, 4.79, 7.603], [4.171, 7.804, 8.561], [0.012, 1.104, 7.274], [3.346, 9.618, 12.235], [4.382, 6.175, 8.28], [0.307, 8.926, 6.283], [2.952, 1.602, 7.757], [9.044, 10.113, 14.766], [8.756, 9.238, 11.36], [5.812, 2.092, 15.697], [6.889, 6.135, 13.367], [5.263, 8.869, 7.925], [7.878, 10.549, 10.979], [9.242, 8.369, 10.099], [6.665, 4.502, 9.073], [3.808, 8.096, 11.703], [1.828, 2.93, 9.489], [0.81, 10.486, 6.386], [10.334, 10.189, 13.736], [8.231, 9.89, 6.52], [1.802, 5.747, 12.504], [6.678, 7.158, 12.14], [1.003, 5.634, 13.834], [0.121, 1.274, 13.884], [0.596, 0.721, 8.772], [6.733, 1.017, 11.523], [6.297, 4.923, 15.865], [3.448, 6.298, 5.912], [4.139, 8.991, 5.621], [7.792, 8.333, 12.318], [3.759, 0.524, 11.452], [6.951, 2.504, 10.919], [2.056, 1.378, 9.09], [2.759, 7.07, 12.275], [0.991, 5.67, 11.09], [10.791, 7.57, 16.257], [6.655, 6.636, 10.598], [6.612, 1.132, 13.16], [10.288, 4.598, 10.719], [3.501, 1.934, 12.208], [1.498, 8.148, 5.492], [10.365, 4.466, 9.079], [6.353, 2.431, 14.18], [6.758, 9.815, 5.861], [2.825, 8.132, 7.702], [5.959, 3.364, 9.961], [8.307, 6.558, 8.372], [2.994, 7.885, 6.095], [3.964, 8.11, 10.112], [2.825, 0.477, 10.155], [4.115, 3.451, 12.293], [8.932, 0.849, 6.911], [9.998, 9.721, 12.22], [9.318, 9.075, 5.594], [3.603, 5.219, 7.172], [0.397, 2.699, 7.164], [4.455, 2.186, 7.559], [5.073, 0.924, 6.722], [2.988, 4.51, 12.686], [10.292, 3.448, 11.773], [5.297, 2.321, 8.958], [10.45, 8.149, 7.701], [1.056, 3.74, 8.273], [5.25, 7.894, 12.397], [9.045, 8.014, 8.531], [8.076, 9.159, 7.953], [2.7, 5.858, 23.205], [1.307, 2.555, 18.417], [9.696, 5.858, 23.202], [9.186, 1.653, 15.291], [7.994, 9.49, 17.744], [4.617, 5.872, 19.095], [2.545, 5.545, 16.616], [7.987, 0.627, 19.035], [9.689, 3.048, 23.261], [2.694, 0.607, 23.211], [0.947, 1.899, 22.839], [0.951, 0.646, 21.256], [9.758, 3.203, 17.948], [9.702, 9.737, 21.742], [9.7, 0.609, 23.213], [0.946, 3.372, 21.453], [4.448, 7.148, 22.838], [6.42, 7.849, 15.797], [6.399, 7.089, 18.953], [6.197, 8.297, 23.265], [8.002, 5.858, 19.099], [6.193, 0.607, 23.198], [2.47, 7.454, 16.711], [7.955, 0.64, 21.255], [2.698, 4.485, 21.734], [9.752, 4.615, 19.645], [2.672, 5.032, 19.48], [8.317, 1.735, 17.199], [6.228, 3.28, 17.437], [4.58, 4.424, 17.698], [9.693, 4.483, 21.736], [7.934, 5.894, 21.256], [0.823, 6.01, 19.223], [4.566, 0.631, 19.107], [10.441, 2.901, 16.084], [6.191, 4.487, 21.738], [2.7, 3.05, 23.262], [10.577, 5.201, 17.372], [2.698, 8.3, 23.264], [9.6, 7.179, 19.386], [2.637, 10.494, 19.503], [3.42, 7.838, 14.974], [7.952, 8.618, 21.453], [6.166, 9.868, 19.587], [6.193, 5.855, 23.216], [9.753, 9.866, 19.663], [4.436, 0.638, 21.25], [2.947, 2.581, 15.605], [6.198, 9.729, 21.734], [6.19, 3.048, 23.262], [4.988, 10.242, 17.293], [4.449, 8.614, 21.445], [8.518, 6.827, 17.149], [4.443, 1.898, 22.832], [2.677, 3.572, 17.272], [4.445, 3.362, 21.437], [6.323, 1.884, 18.942], [7.947, 7.147, 22.84], [0.951, 8.618, 21.443], [0.952, 5.895, 21.251], [7.94, 3.368, 21.443], [9.874, 8.655, 17.97], [0.95, 7.151, 22.834], [2.699, 9.736, 21.736], [4.452, 5.891, 21.254], [6.091, 8.58, 17.616], [4.342, 10.724, 14.415], [0.42, 10.407, 17.608], [7.943, 1.901, 22.834], [9.703, 8.298, 23.265], [1.434, 7.737, 18.495], [6.221, 4.694, 19.632], [5.312, 0.382, 11.059], [7.884, 2.912, 14.393], [4.185, 7.488, 17.87], [8.914, 4.601, 13.133], [3.976, 2.041, 17.818], [6.724, 9.544, 14.264], [4.119, 5.479, 14.707], [2.924, 9.463, 14.428], [2.645, 10.155, 16.12], [4.794, 3.955, 10.917], [3.914, 0.991, 16.016], [0.849, 0.752, 19.127], [5.278, 3.421, 13.452], [1.162, 3.222, 13.777], [1.152, 9.329, 14.07], [7.96, 4.238, 17.82], [7.23, 6.247, 15.272], [9.629, 1.814, 19.405]]}, "run_times": ["melt and quench of 2 cells with the learned potential PET-MAD, 64 runs (162 atoms): 1,758 to 5,861 s each on 4 vCPUs (AMD EPYC, Intel Xeon).", "r²SCAN relaxation, 127 runs (162 atoms): 90 to 885 s each on 16 vCPUs (AMD EPYC, Intel Xeon).", "HSE06 single point, 4 runs (162 atoms): 445 to 780 s each on 16 vCPUs (AMD EPYC, Intel Xeon)."]}